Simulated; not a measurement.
{"formula": "TlAlI4", "space_group": "P2_1/c", "property": "electric field gradients and quadrupole couplings", "method": {"name": "r²SCAN+rVV10", "program": "dft", "known_error": "In our tests on 74 crystals, 83 quadrupole couplings of various elements lay typically 10% from the measured ones, and within 25% four times in five, though small ones can be far off."}, "notes": ["The gradients are for atoms at rest. Vzz is the tensor's principal value of largest size. A coupling is the size of eQVzz/h, for the isotope's tabulated quadrupole moment Q (Stone, IAEA, INDC(NDS)-0833, 2021). A site's number counts its element's sites in the structure's order.", "Spin–orbit coupling is left out, which can move the gradients at and beside Tl and I. In our tests it moved some heavy elements' by next to nothing, and Bi's in Bi₂Se₃ by over half.", "We haven't compared a gradient at Tl with measurement, so the known error doesn't cover it.", "The remaining notes are on the crystal's structure and ground state.", "Without spin–orbit coupling, the gap in r²SCAN+rVV10 of a halide of Tl or Pb is typically about 10% too narrow.", "With spin–orbit coupling a gap in r²SCAN+rVV10 is usually too narrow, so it needn't be nearer the real one than the gap without."], "caution": "Some of these results are doubtful; see the notes after them.", "structure": {"cell": {"a": 8.001, "b": 7.812, "c": 15.948, "beta": 96.38}, "sites": [["Tl", "4e", 0.2432, 0.008, 0.1399], ["Al", "4e", 0.2554, 0.1414, 0.8607], ["I", "4e", 0.0783, 0.2336, 0.4695], ["I", "4e", 0.0723, 0.1065, 0.7201], ["I", "4e", 0.3604, 0.6528, 0.4117], ["I", "4e", 0.4913, 0.1478, 0.3392]], "relaxed_in": "r²SCAN+rVV10", "starting_structure": "a calculated one from the Materials Project"}, "values": {"sites": {"Tl": {"Vzz_1e21_V_per_m2": -3.11, "asymmetry": 0.84}, "Al": {"Vzz_1e21_V_per_m2": -0.24, "asymmetry": 0.67, "isotope": "27Al", "quadrupole_coupling_size_MHz": 0.836, "highest_NQR_line_MHz": 0.234}, "I1": {"Vzz_1e21_V_per_m2": 38.9, "asymmetry": 0.14, "Vzz_axis": "towards a neighbouring Al", "isotope": "127I", "quadrupole_coupling_size_MHz": 647, "highest_NQR_line_MHz": 193}, "I2": {"Vzz_1e21_V_per_m2": 40.5, "asymmetry": 0.42, "Vzz_axis": "towards a neighbouring Al", "isotope": "127I", "quadrupole_coupling_size_MHz": 674, "highest_NQR_line_MHz": 196}, "I3": {"Vzz_1e21_V_per_m2": 43.1, "asymmetry": 0.34, "Vzz_axis": "towards a neighbouring Al", "isotope": "127I", "quadrupole_coupling_size_MHz": 716, "highest_NQR_line_MHz": 210}, "I4": {"Vzz_1e21_V_per_m2": 40.4, "asymmetry": 0.35, "Vzz_axis": "towards a neighbouring Al", "isotope": "127I", "quadrupole_coupling_size_MHz": 672, "highest_NQR_line_MHz": 197}}}, "ground_state": {"method": "r²SCAN+rVV10", "program": "dft", "energy_above_hull_meV_per_atom": 0, "magnetic_order": "none"}, "notes_on_the_results": {"notes": ["By Löwdin's projections, I2's p orbital along the axis of Vzz holds 1.55 electrons, and the two across it 1.84 each on average; I3's p orbital along the axis of Vzz holds 1.54 electrons, and the two across it 1.85 each on average; I4's p orbital along the axis of Vzz holds 1.54 electrons, and the two across it 1.84 each on average. These counts move charge from anions to cations, so they compare only between sites with like neighbours, and to about 0.03 electron. In our tests such counts followed large changes of a gradient, but not always those of about 10%.", "Where the asymmetry is near 1, Vzz's sign and axis say little.", "The remaining notes are on the crystal's structure and ground state.", "The ground state's band edges weren't searched for again with spin–orbit coupling, so its gap with that may be too wide."]}, "run_times": {"this_property": ["r²SCAN+rVV10 single point with electric field gradients (24 atoms, 40 k-points): 25 s on 16 vCPUs (AMD EPYC).", "r²SCAN+rVV10 single point (24 atoms, 40 k-points): 39 s on 16 vCPUs (AMD EPYC).", "Together these used 17 vCPU-minutes."]}}